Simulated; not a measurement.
{"formula": "InSbS", "space_group": "C2/m", "property": "dielectric response", "method": {"name": "r²SCAN perturbation theory for the field, and r²SCAN+rVV10 finite displacements for the vibrations, at 0 K", "program": "dft", "known_error": "In our tests against measurements, in r²SCAN, electronic permittivities of main-group and closed-shell compounds were typically 4% too high (65 crystals), and static ones under 20 were 4% off (85, mostly measured at room temperature)."}, "notes": ["In our tests on crystals that have gaps under 1.5 eV and no Pb or Bi, the electronic permittivity was up to 40% off.", "The indices and the reflectance, at normal incidence, hold well below the gap and above the vibrations, and the polarisability is by Clausius and Mossotti's relation. A single permittivity is a mean over directions, and the single index and the reflectance follow from the mean electronic permittivity. The principal indices are listed lowest first, and the birefringence is their spread.", "Tensors have x along a and y in the plane of a and b, and a Born tensor is that of the atom at its site's listed position, with a row for each direction of the field.", "The listed frequencies are harmonic, at Γ and transverse, with each degenerate set given once. Stability away from Γ wasn't calculated.", "The values leave out spin–orbit coupling.", "The remaining notes are on the crystal's structure and ground state.", "Without spin–orbit coupling, a narrow gap in r²SCAN+rVV10 of a compound of Sb, Te, Hg or Tl can be too wide as well as too narrow."], "caution": "The crystal's structure or ground state is in some doubt; see the notes after the results.", "values": {"static_permittivity": 11.1, "electronic_permittivity": 8.23, "ionic_permittivity": 2.89, "refractive_index": 2.87, "principal_refractive_indices": [2.529, 3.02, 3.028], "birefringence": 0.499, "reflectance_below_the_gap": 0.233, "electronic_polarisability_Å3_per_formula_unit": 14.9, "static_permittivity_tensor": [[8.8, 0, -1.97], [0, 12.8, 0], [-1.97, 0, 11.8]], "electronic_permittivity_tensor": [[6.51, 0, -0.54], [0, 9.17, 0], [-0.54, 0, 9.01]], "born_charges_e": [{"site": "In", "mean": 2.56, "tensor": [[2.09, 0, -0.38], [0, 2.92, 0], [-1.11, 0, 2.69]]}, {"site": "Sb", "mean": -0.06, "tensor": [[0.13, 0, 0.18], [0, 0, 0], [0.2, 0, -0.32]]}, {"site": "S", "mean": -2.5, "tensor": [[-2.21, 0, 0.2], [0, -2.92, 0], [0.91, 0, -2.37]]}], "infrared_active_frequencies_cm-1": [49, 51, 160, 217, 234, 266], "permittivity_that_each_adds": [0.06, 0.03, 0.04, 1.21, 1.15, 0.41], "other_optical_frequencies_cm-1": [75, 81, 97, 155, 174, 188, 240, 257, 280], "highest_polar_longitudinal_frequency_cm-1": 287}, "structure": {"cell": {"a": 12.235, "b": 3.984, "c": 7.87, "beta": 112.81}, "sites": [["In", "4i", 0.176, 0, 0.1063], ["Sb", "4i", 0.1584, 0, 0.448], ["S", "4i", 0.3891, 0, 0.1122]], "relaxed_in": "r²SCAN+rVV10", "starting_structure": "a calculated one from the Alexandria database"}, "ground_state": {"method": "r²SCAN+rVV10", "program": "dft", "energy_above_hull_meV_per_atom": 57, "magnetic_order": "none"}, "notes_on_the_results": {"notes": ["Light that passes straight through the layers has indices of 2.997 and 3.028, which differ by 0.031.", "For a field straight across the layers the static permittivity is 7.84. Of the 2.89 that the ions add to the mean permittivity, 1.21 comes from the vibration at 217 cm⁻¹ (kinetic energy 70% S and 28% In), 1.15 from that at 234 cm⁻¹ (81% S and 19% In) and 0.41 from that at 266 cm⁻¹ (74% S and 26% In). The polar vibrations' mean frequency, weighted by what each adds and taken over inverse squares, is 228 cm⁻¹. That leaves out those under 160 cm⁻¹, which together add only 0.09.", "The lowest optical vibration's kinetic energy is 55% Sb and 38% In, and the highest one's 83% S and 16% In.", "The structure's symmetry forbids piezoelectricity.", "The remaining notes are on the crystal's structure and ground state.", "The crystal lies 57 meV per atom above another structure of this formula, one from our own calculations in space group Pnma."]}, "run_times": {"this_property": ["r²SCAN+rVV10 finite-difference Γ-point phonons with their ground state (6 atoms, 108 k-points): 28 s on 16 vCPUs (AMD EPYC).", "r²SCAN DFPT permittivity and Born charges with their ground state (6 atoms, 108 k-points, further k-points of its own for the field's response): 33 s on 16 vCPUs (AMD EPYC).", "Together these used 16 vCPU-minutes."]}}